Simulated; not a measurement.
{"formula": "BaPdTeO6", "space_group": "P312", "property": "point defect", "of": {"defect": "La on Ba's site"}, "method": {"name": "r²SCAN supercell at one k-point, searched from several starting structures in PBEsol, relaxed in VASP, given its energies by single points in our DFT code, corrected for its size, and set against HSE06's band edges", "program": "VASP 6.6.1 for the supercells' structures, with our DFT code for their energies, our DFT code for the band edges and the permittivity, and pydefect 0.10.1 for the correction", "known_error": "Twenty donors' levels were 0.15 eV from measured ones on average, but the seven deeper than 0.1 eV were 0.4 off and the worst 1.4; formation energies were 0.5 eV off for Schottky and Frenkel pairs, nearly all in halides, and a like calculation of neutral oxygen vacancies was 0.8 eV off. All those tests but the oxygen vacancies' had VASP's energies for the supercells, and not our DFT code's. The cells weren't relaxed again in our DFT code, which would usually change the energies only slightly. A capture's relaxation and emission peak are more sensitive to that."}, "notes": ["Charges from +1 to −1 were calculated, in a supercell of 72 atoms whose images lie 10.4 Å apart. There, at one mean-value k-point, away from Γ, VASP relaxed eleven defect structures with PBEsol, and then, with r²SCAN, the best at each charge that the defect held. A relaxation stops, often at its first step in the second functional, once it is predicted to gain under 4 meV more in the first or 8 meV in the second, and that gain is counted. One that runs out of steps may have up to 50 meV left. The size correction (after Kumagai and Oba) uses a static permittivity of 7.7 to 11.4 by axis.", "Where La has a partly filled d or f shell, its levels are less sure, since r²SCAN misplaces such a shell.", "Each charge's spin was chosen at a k-point that splits degenerate levels, and in PBEsol unless another came close there, so a higher one may be the true one. Only the nearest neighbours are listed, so longer bonds may be left out. In such a compound of Pd, HSE06's gap may be too wide as well as too narrow, and the levels' depths err with it. The edges' error also passes into the formation energies of charged states, and of those with a shallow or localised carrier.", "The remaining notes are on the crystal's structure and ground state.", "In our tests on compounds of Rh, Ir, Pd, Pt or Au with oxygen or a halogen, the gap in r²SCAN was typically 30 to 50% narrower than HSE06's, which may itself be too wide."], "caution": "Some of these results are doubtful; see the notes after them.", "values": {"host_band_gap_eV": 3.32, "stable_charges": [1, 0], "further_charges_may_be_stable": true, "transition_levels": [{"charges": "+1/0", "above_valence_band_eV": 2.27, "below_conduction_band_eV": 1.05, "kind": "electron localised at the defect"}], "formation_energy_with_fermi_level_at_valence_band_top_eV": {"+1": -1.47, "0": 0.8}, "formation_energy_with_fermi_level_in_mid_gap_eV": 0.19, "growth_for_these_energies": {"chemical_potentials_from_elements_at_0_K_eV": {"La": -9.14, "Ba": -6.78}, "in_equilibrium_with": ["solid BaTeO₄ from the Materials Project", "solid PdO from the Materials Project", "solid BaTe₂O₆ from the Materials Project", "solid La₂TeO₆ from the Materials Project"]}, "unpaired_electrons": {"+1": 0, "0": 1}, "capture_of_a_carrier": {"charge_before": 0, "captures": "hole", "zero_phonon_line_eV": 2.27, "relaxation_energy_eV": 0.88, "mean_phonon_energy_meV": 44, "huang_rhys_factor": 19.9, "classical_barrier_to_nonradiative_capture_eV": 0.55, "emission_peak_if_radiative_eV": 1.39, "emission_width_at_300_K_eV": 0.56}}, "structure": {"cell": {"a": 5.22, "c": 5.841}, "sites": [["Ba", "1a", 0, 0, 0], ["Pd", "1d", "1/3", "2/3", 0.5], ["Te", "1f", "2/3", "1/3", 0.5], ["O", "6l", 0.3798, 0.0095, 0.6873]], "relaxed_in": "r²SCAN", "starting_structure": "a calculated one from the Alexandria database"}, "ground_state": {"method": "r²SCAN", "program": "our DFT code", "energy_above_hull_meV_per_atom": 0, "magnetic_order": "none"}, "notes_on_the_results": {"notes": ["Aligned by the mean electrostatic potential, HSE06's valence-band top lies 0.96 eV below r²SCAN's, and its conduction-band bottom 0.40 eV above r²SCAN's, whose gap is 1.97 eV with the supercell's settings. These values leave out spin–orbit coupling, which narrows the ground state's gap by 0.05 eV. Unless it is said below, a deep level stays put while those edges move, so its depth changes by that edge's shift.", "The formation energies and levels are from single points in our DFT code with r²SCAN, at the same k-point, on the structures that VASP relaxed: the perfect cell's and the defect's at charges of +1, 0 and −1, and also as the trapped electron distorts it. The elements' energies are our DFT code's too, as the chemical potentials are. The structures, the spins, the orbitals that decide which states count and the relaxation that follows a capture are VASP's. So are r²SCAN's own gap and band edges above, and the energy by which the perfect crystal traps a carrier, which therefore compares only roughly with the energies here.", "At the level (+1/0) the electron is localised on a single Pd (one with 6 O neighbours). Its energy is taken from the orbital that it fills, in the distorted cell with that orbital empty, since r²SCAN would spread it out, and moves with the conduction-band bottom from r²SCAN to HSE06.", "At a charge of +1, it has 6 O at 2.56 Å, where Ba had 6 O at 2.68 Å. At a charge of −1, with two unpaired electrons and 63% of the atoms' spin on two Pd, it has 6 O at 2.37 to 2.65 Å, where Ba had 6 O at 2.68 Å. At a charge of 0 the defect has the localised electron. 49% of its orbital is on one Pd, with 28% in all on two O nearby. The Pd's 6 bonds to O, of 1.99 to 2.05 Å, lengthen by between 0.01 and 0.26 Å.", "By these energies the crystal can't form from O₂ at 1000 K and 1 bar (−1.10 eV for O), so the growth that needs the least of that gas is taken, whether or not it is the best.", "At a charge of 0 the defect can capture a hole from the valence-band top, which frees 2.27 eV. The atoms then move, by 3.0 amu^½ Å in mass-weighted distance, and give 0.88 eV to phonons, so the emission peaks at 1.39 eV. Of that relaxation, 0.16 eV is the correction for the cell's size, mostly for the ions' polarisation beyond it. The motion and its forces are only those within the cell. By the forces that set off that motion, the phonons' mean energy is 44 meV, and so the Huang–Rhys factor is 20. That makes the band 0.46 eV wide at half its height in the cold, and 0.56 eV at 300 K. The two states' parabolas cross 0.55 eV up, which is the classical barrier to capture without light. Any error in HSE06's gap passes into these energies. Stiff modes rule the phonons' mean energy, so the Huang–Rhys factor is a lower bound. The hole is taken from its band's edge, though by this method it first traps itself in this crystal, by 0.37 eV, which would lower the zero-phonon line by as much. In our tests in GaN, this method's emission peaks were 0.15 to 0.9 eV too low.", "At a charge of −1, but for the move of the conduction-band bottom to HSE06's, electrons are bound hardly more deeply than in the perfect crystal, if at all, and may lie on the host. So that charge isn't counted. By this method an electron also traps itself in the perfect crystal, by 0.69 eV, so no more than the rest of its depth binds it to the defect. Whether a charge more negative than 0 is stable isn't known, since that turns on an energy that this method can't give.", "These numbers aren't settled, and are only for information. With the Fermi level at the valence-band top, the formation energy came out at 3.80 eV at a charge of −1. Counted from the valence-band top, the runs put the level (0/−1) at 3.00 eV.", "With the Fermi level less than 1.47 eV above the valence-band top its energy is below zero, so it would form until it had pushed the Fermi level back."]}, "run_times": {"this_property": ["Our DFT code, r²SCAN single point (9 atoms, 81 k-points): 12 s on 4 vCPUs (Intel Xeon).", "Our DFT code, HSE06 single point with band energies (9 atoms, 81 k-points, bands at 1 k-point): 19 s on 16 vCPUs (AMD EPYC).", "Our DFT code, r²SCAN single point with band energies (9 atoms, 180 k-points, bands at 4 k-points): 16 s on 4 vCPUs (Intel Xeon).", "Our DFT code, r²SCAN DFPT Γ-point phonons, permittivity and Born charges with their ground state (9 atoms, 5×5×5 k-mesh, further k-points of its own for the field's response): 25 s on 16 vCPUs (AMD EPYC).", "pydefect, finite-size charge corrections, 15 runs: 2 to 4 s each on 4 vCPUs, summing to 32 s.", "Our DFT code, r²SCAN single point, 5 runs (72 atoms, 1 k-point): from 24 s (charged cell) to 74 s (spin-polarised) on 4 vCPUs (Intel Xeon), summing to 3.6 min.", "Our DFT code, r²SCAN single point with band energies (9 atoms, 180 k-points, bands at 18 k-points): 25 s on 4 vCPUs (Intel Xeon).", "Its runs, timed or not, include those on the perfect crystal, and any on an element, but not those behind its hull of competing phases."]}}